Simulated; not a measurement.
{"formula": "NaCuHfSe2S", "space_group": "Cmcm", "property": "relaxed structure and formation energy", "method": {"name": "r²SCAN", "program": "dft", "known_error": "On compounds other than oxides and halides in our tests, it missed measured formation enthalpies by 0.06 eV per atom and volumes by 1.6% on average. Its competing phases and elements may have used any of our builds. Put on one zero, their energies agreed within 0.13 meV per atom in nine of ten, but about one magnetic run in fifty ended in another state."}, "notes": ["A learned potential took the relaxation's first steps, and DFT finished it. No distortion of lower symmetry was looked for, except any that an order of spins or orbitals brings, so the crystal may be unstable against one.", "The values with spin–orbit coupling rest on a further run, with no atom moved. All the others leave it out.", "The hull is built from a list of measured and predicted phases of these elements, in the same method. Most of those were relaxed by a learned potential and then loosely by DFT, which in a few left the potential's cell as it was.", "In our tests the cohesive energies of 22 transition metals missed by 0.4 eV per atom on average, and a compound carries its elements' errors in proportion.", "Our list of phases has no other structure of this formula, so none was compared.", "r²SCAN puts Cu's and Ag's filled d levels too high, so such a compound's gap is typically 0.6 to 1.1 eV too narrow, and can close."], "caution": "Some of these results are doubtful; see the notes after them.", "values": {"formation_energy_eV_per_atom": -1.275, "energy_above_hull_meV_per_atom": 13, "cohesive_energy_eV_per_atom": 4.5, "band_gap_eV": 0.69, "gap_is_direct": false, "least_direct_gap_eV": 0.75, "density_g_per_cm3": 6.04, "volume_Å3_per_atom": 20.84, "magnetic_order": "none", "formation_energy_with_spin_orbit_eV_per_atom": -1.273, "band_gap_with_spin_orbit_eV": 0.68, "least_direct_gap_with_spin_orbit_eV": 0.74, "dimensions_of_bonding": 3, "is_polar": false, "nearest_neighbours_Å": {"Cu–S": 2.31, "Cu–Se": 2.4, "Hf–S": 2.62, "Na–S": 2.97}, "neighbours": {"Na": "2 S at 2.97 Å and 6 Se (4 at 3.19 and 2 at 3.29 Å)", "Cu": "2 S at 2.31 Å, 2 Se at 2.40 Å and 4 Hf at 3.13 Å [CuS₂Se₂ tetrahedron]", "Hf": "2 S at 2.62 Å, 4 Se at 2.68 Å and 4 Cu at 3.13 Å [HfS₂Se₄ octahedron, angles 87 to 93°]", "Se": "1 Cu at 2.40 Å, 2 Hf at 2.68 Å and 3 Na (2 at 3.19 and 1 at 3.29 Å)", "S": "2 Cu at 2.31 Å (110° apart), 2 Hf at 2.62 Å and 2 Na at 2.97 Å"}, "shortest_distances_of_other_pairs_Å": {"Na–Cu": 3.62, "Na–Na": 3.79, "Cu–Cu": 3.79, "Hf–Hf": 3.79}, "lowest_mixture_of_other_formulas": [{"formula": "NaCuHfSe3", "space_group": "Pnma", "share_of_atoms": 0.667, "formation_energy_eV_per_atom": -1.23, "structure_is_from": "the Materials Project"}, {"formula": "NaCuHfS3", "space_group": "Pnma", "share_of_atoms": 0.333, "formation_energy_eV_per_atom": -1.405, "structure_is_by_analogy": true}], "energy_above_that_mixture_meV_per_atom": 13}, "structure": {"cell": {"a": 3.785, "b": 13.438, "c": 9.831}, "sites": [["Na", "4c", 0, 0.2611, 0.25], ["Cu", "4c", 0, 0.5306, 0.25], ["Hf", "4a", 0, 0, 0], ["Se", "8f", 0, 0.3641, 0.5534], ["S", "4c", 0, 0.9318, 0.25]], "relaxed_in": "r²SCAN", "before_relaxation": {"source": "a calculated one from the Open Quantum Materials Database", "space_group": "Cmcm", "cell": {"a": 3.753, "b": 13.608, "c": 9.783}, "sites": [["Na", "4c", 0, 0.2582, 0.25], ["Cu", "4c", 0, 0.5313, 0.25], ["Hf", "4a", 0, 0, 0], ["Se", "8f", 0, 0.3634, 0.5518], ["S", "4c", 0, 0.9312, 0.25]]}}, "notes_on_the_results": {"notes": ["With a gap as narrow as this crystal's, r²SCAN can put the wrong valley lowest, as it does in Ge.", "Through its 6 Se and 2 S, Na shares faces with 2 Na, edges with 4 Na, 3 Cu and 6 Hf, and corners with 4 Cu and 4 Hf. Through its 2 Se and 2 S, Cu shares edges with 3 Na and 4 Hf, and corners with 4 Na and 2 Cu (Cu–S–Cu 110°). Through its 4 Se and 2 S, Hf shares edges with 6 Na, 4 Cu and 2 Hf, and corners with 4 Na and 2 Hf (Hf–S–Hf 139°).", "The formation energy is relative to bcc Na, fcc Cu, hcp Hf, trigonal Se and orthorhombic S₈.", "No moments survive from a start with parallel spins.", "The band gap is indirect, from Γ to the zone-boundary point k = (0, 1, 0). The least direct gap lies at Γ. Here k is in the reciprocal axes of the conventional cell."]}, "run_times": {"relaxation_and_ground_state": ["The learned potential PET-MAD, first guess at the structure, which DFT may not use (12 atoms): 9 s on 4 vCPUs (Intel Xeon).", "r²SCAN single point, 4 runs (12 atoms): from 13 s (48 k-points, spin-polarised) to 31 s (192 k-points) on 4 vCPUs (Intel Xeon), summing to 94 s.", "r²SCAN relaxation (12 atoms, 96 k-points, 5 steps): 10 s on 16 vCPUs (Intel Xeon).", "r²SCAN single point with band energies (12 atoms, 96 k-points, bands at 99 k-points): 18 s on 16 vCPUs (Intel Xeon).", "r²SCAN single point with band energies (12 atoms, 96 k-points, bands at 8 k-points): 24 s on 4 vCPUs (Intel Xeon).", "r²SCAN+SOC single point with band energies (12 atoms, 81 k-points, bands at 10 k-points): 16 s on 16 vCPUs (Intel Xeon).", "Together these used 20 vCPU-minutes."]}}